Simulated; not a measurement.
{"formula": "RbSCN", "space_group": "Pnma", "property": "refractive index and optical absorption", "method": {"name": "r²SCAN+rVV10 by independent particles, moved to HSE06's gap, without excitons, local fields, phonons or spin–orbit coupling", "program": "dft", "known_error": "In our tests on 54 crystals with direct gaps over 1.2 eV, it missed the refractive index measured below the gap by 3% on average, while Abbe numbers were about a quarter too high, and absorption near the edge was often only half the measured."}, "notes": ["Local fields, which are strong in a molecule or a molecular ion, would lower the index most along its bonds, and can halve the birefringence.", "The remaining notes are on the crystal's structure and ground state.", "The gap in r²SCAN+rVV10 is typically 20 to 30% too narrow, by our tests."], "structure": {"cell": {"a": 16.014, "b": 4.728, "c": 5.887}, "sites": [["Rb", "4c", 0.1068, 0.25, 0.1136], ["C", "4c", 0.3764, 0.25, 0.1625], ["N", "4c", 0.4248, 0.25, 0.3135], ["S", "4c", 0.3097, 0.25, 0.9528]], "relaxed_in": "r²SCAN+rVV10", "starting_structure": "a calculated one, made by putting other elements into a structure from the Materials Project or the Crystallography Open Database and relaxing it with the learned potential PET-OMat"}, "values": {"refractive_index_at_long_wavelengths": 1.64, "electronic_permittivity": 2.69, "refractive_index_at_589_nm": 1.67, "refractive_index_at_589_nm_by_polarisation": {"along a": 1.72, "along b": 1.5, "along c": 1.79}, "birefringence_at_long_wavelengths": 0.263, "birefringence_at_589_nm": 0.292, "abbe_number": 28, "onset_of_direct_absorption_at_1_per_μm_eV": 5.7, "onset_above_band_gap_eV": 0.51, "onset_of_direct_absorption_at_10_per_μm_eV": 6.03, "direct_absorption_at_589_nm_per_μm": 0, "efficiency_of_an_ideal_solar_cell_0.5_μm_thick_by_direct_absorption_percent": 0.0}, "ground_state": {"method": "r²SCAN+rVV10", "program": "dft", "energy_above_hull_meV_per_atom": 62, "magnetic_order": "none"}, "notes_on_the_results": {"notes": ["Every transition is moved up by 0.74 eV, which makes the least direct gap 5.25 eV, as in HSE06. The band gap in HSE06 is 5.19 eV, and without phonons nothing is absorbed between the two.", "The transition across r²SCAN+rVV10's least direct gap, at Γ, is weak: its Kane energy 2|p|²/m is 0.20 eV, as a mean over polarisations (0.00 along a, 0.61 along b and 0.00 along c). That is summed over the 2 transitions within about 0.03 eV of the lowest. The first transition at that point whose mean Kane energy is 1 eV or more lies 1.41 eV higher.", "Direct absorption that is under 1 per μm, but can still matter in a thick piece, begins at the least direct gap of 5.25 eV.", "Some polarisation reaches 1 per μm at 5.32 eV, and at 5.83 eV all of them do, a spread of 0.51 eV. By axis, it is first reached at 5.83 eV along a, 5.32 eV along b and 5.72 eV along c.", "Up to 12 eV, the mean ε₂, smoothed by 0.1 eV, has peaks of 8.3 at 6.7 eV, 2.5 at 9.8 eV and 2.3 at 10.7 eV.", "The onsets share the error of HSE06's gap. In our tests on crystals other than halides to which it gave 4 to 6 eV, HSE06 missed 14 measured band gaps by 0.4 eV on average, nearly always too narrow, and 28 edges of absorption by as much, either way."]}, "run_times": {"this_property": ["HSE06 single point with band energies (16 atoms, 12 k-points, bands at 6 k-points): 11 s on 16 vCPUs (AMD EPYC).", "r²SCAN+rVV10 single point with independent-particle optics (16 atoms, 40 k-points, 20-point k-mesh for the optics, 128 bands, k·p interpolation between the k-points): 36 s on 4 vCPUs (Intel Xeon).", "r²SCAN+rVV10 single point with independent-particle optics (16 atoms, 40 k-points, 1 k-point for the optics, 45 empty bands): 29 s on 4 vCPUs (Intel Xeon).", "Together these used 7.3 vCPU-minutes."]}}